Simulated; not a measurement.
{"series": "ZrO2 with 2 N on anion sites and 1 anion vacancy, in a cell of 32 formula units, as a (111) film", "what_changes": "the strain", "about": "These values are gathered from the members' own records, and the series may have further members that aren't given here. A pair of members is compared in the methods that have both. The methods disagree on it if two put it in opposite orders, each by more than any stated margin, and it's otherwise too close to tell if one is within that margin. Signs are counted likewise. A percentage is null where the mean size is within the margin. Agreement between methods doesn't show that they're right.", "quantities": [{"quantity": "the monoclinic (P2₁/c) phase's energy over that of the polar phase in the film's named orientation, in meV per formula unit"}, {"quantity": "the tetragonal (P4₂/nmc) phase's energy over that of the polar phase in the film's named orientation, in meV per formula unit"}, {"quantity": "the best-oriented polar phase's energy over that of the polar phase in the film's named orientation, in meV per formula unit"}, {"quantity": "the polar phase's gap, in eV", "methods_and_checks": ["DFT, from structures that the learned potential PET-MAD proposed. Each semilocal functional has its own relaxations, and any other method is a single point on those of r²SCAN+rVV10. A film is a bulk cell, strained from its own composition's stress-free polar phase. The gap counts a defect's level. The nearest checks against measurements follow. The HSE06 gap, against a film of Hf0.5Zr0.5O2: 6% too high on 1 value (mark 10%). This met our marks."], "agreement": {"margin": 0.03, "all methods": {"on_each_pair's_order": {"agree": 2, "disagree": 0, "too_close_to_tell": 1}}, "r²SCAN against r²SCAN+rVV10": {"on_each_pair's_order": {"agree": 2, "disagree": 0, "too_close_to_tell": 1}, "mean_difference": 0.05, "mean_absolute_difference_as_percent_of_the_mean_size": 1.4}, "PBEsol against r²SCAN+rVV10": {"on_each_pair's_order": {"agree": 2, "disagree": 0, "too_close_to_tell": 1}, "mean_difference": -0.383, "mean_absolute_difference_as_percent_of_the_mean_size": 10.4}, "LDA against r²SCAN+rVV10": {"on_each_pair's_order": {"agree": 2, "disagree": 0, "too_close_to_tell": 1}, "mean_difference": -0.403, "mean_absolute_difference_as_percent_of_the_mean_size": 10.9}, "HSE06 against r²SCAN+rVV10": {"on_each_pair's_order": {"agree": 2, "disagree": 0, "too_close_to_tell": 1}, "mean_difference": 0.97, "mean_absolute_difference_as_percent_of_the_mean_size": 26.3}}}, {"quantity": "the barrier to uniform reversal by the tetragonal structure, in meV per formula unit"}, {"quantity": "the barrier to uniform reversal across the cation planes, in meV per formula unit"}, {"quantity": "the barrier on the lowest free path found, in meV per formula unit"}, {"quantity": "the polarisation that reverses by the tetragonal structure, in μC/cm²", "methods_and_checks": ["DFT, from structures that the learned potential PET-MAD proposed. Each semilocal functional has its own relaxations, and any other method is a single point on those of r²SCAN+rVV10. A film is a bulk cell, strained from its own composition's stress-free polar phase. The nearest checks against measurements follow, for r²SCAN+rVV10. The polarisation by the tetragonal route, against spontaneous ones inferred from Y-doped HfO2 films: 12% off on 3 values (mark 20%). This met our marks. That polarisation, against √3 times the remanent one of (111) HfO2 films with Ce, Y or Zr: 2.1 times as large on 5 values (mark 20%); the changes are 46% off; 2 of 2 go the right way. This missed our marks. A remanent value counts only the part of a film that is polar and switches."], "agreement": {"margin": 0.3, "all methods": {"on_each_pair's_order": {"agree": 3, "disagree": 0}}, "r²SCAN against r²SCAN+rVV10": {"on_each_pair's_order": {"agree": 3, "disagree": 0}, "mean_difference": -1.77, "mean_absolute_difference_as_percent_of_the_mean_size": 3.7}, "PBEsol against r²SCAN+rVV10": {"on_each_pair's_order": {"agree": 3, "disagree": 0}, "mean_difference": 0.9, "mean_absolute_difference_as_percent_of_the_mean_size": 1.9}, "LDA against r²SCAN+rVV10": {"on_each_pair's_order": {"agree": 3, "disagree": 0}, "mean_difference": 2.33, "mean_absolute_difference_as_percent_of_the_mean_size": 4.9}}}, {"quantity": "the polarisation that reverses across the cation planes, in μC/cm²", "methods_and_checks": ["DFT, from structures that the learned potential PET-MAD proposed. Each semilocal functional has its own relaxations, and any other method is a single point on those of r²SCAN+rVV10. A film is a bulk cell, strained from its own composition's stress-free polar phase. The nearest checks against measurements follow, for r²SCAN+rVV10. The polarisation by the tetragonal route, against spontaneous ones inferred from Y-doped HfO2 films: 12% off on 3 values (mark 20%). This met our marks. That polarisation, against √3 times the remanent one of (111) HfO2 films with Ce, Y or Zr: 2.1 times as large on 5 values (mark 20%); the changes are 46% off; 2 of 2 go the right way. This missed our marks. A remanent value counts only the part of a film that is polar and switches."], "agreement": {"margin": 0.3, "all methods": {"on_each_pair's_order": {"agree": 2, "disagree": 0, "too_close_to_tell": 1}}, "r²SCAN against r²SCAN+rVV10": {"on_each_pair's_order": {"agree": 2, "disagree": 0, "too_close_to_tell": 1}, "mean_difference": 1.2, "mean_absolute_difference_as_percent_of_the_mean_size": 1.8}, "PBEsol against r²SCAN+rVV10": {"on_each_pair's_order": {"agree": 2, "disagree": 0, "too_close_to_tell": 1}, "mean_difference": -0.3, "mean_absolute_difference_as_percent_of_the_mean_size": 0.4}, "LDA against r²SCAN+rVV10": {"on_each_pair's_order": {"agree": 2, "disagree": 0, "too_close_to_tell": 1}, "mean_difference": 0.1, "mean_absolute_difference_as_percent_of_the_mean_size": 0.9}}}]}